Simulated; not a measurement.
{"material": "R-3m Sb(0001) on Pm-3m LuMg(100)", "family": "joints between two conductors", "design": {"substrate": "LuMg", "film": "Sb", "fit": 1}, "method": "One abrupt interface between two stoichiometric slabs in vacuum, at 0 K, with the film strained to the substrate. Indices are on the axes of each space group's standard setting. Each crystal was relaxed beforehand in r²SCAN+rVV10 in VASP. The learned potential PET-MAD ranked its faces and endings, and with D3 chose the arrangement, and but for magnetic metals and some other magnets set the film's thinning and inner displacements and each slab's far face, which DFT holds as they are. r²SCAN+rVV10 in our DFT code (PAW, 480 eV, dipole correction) relaxed up to 6 Å on each side of the interface, and the same atoms of each slab alone, for up to three pairs of endings. The values are those of the pair with the highest work of separation less the cost of its two cuts, which is the potential's less what the bare slabs gain in DFT.", "check_against_measurements": {"summary": "The works were compared with published values for 30 pairs. The 6 pairs of solid elements, whose values rest on estimated surface energies, were 0.27 J/m² off (root mean square), but the 24 of a metal on a carbide, nitride or boride, mostly measured as liquid drops and then raised by 28% (the median by which the solid metals' calculated surface energies exceed their liquids' measured surface tensions), were 1.3 J/m² too high on average, and their differences hardly beat predicting none (1.15 against 1.26 J/m²). The work functions of 41 faces, nearly all of elements, were 0.31 eV off, and 0.11 eV too low on average. Works between other compounds, and the distance, are unchecked. About a fifth of the library was added after this comparison: most of its magnets, ordered alloys and semimetals, every crystal of over 24 atoms, and those with Pr, Nd or a noble gas.", "properties": {"work of separation": {"bar": "missed, with an error in a change of 1.18 J/m², against a bar of 0.45 and 1.44 for predicting no change", "least_change_taken_as_resolved": "1.45 J/m²"}, "contact potential": {"bar": "missed, with an error in a change of 0.41 eV, against a bar of 0.30 and 0.82 for predicting no change", "least_change_taken_as_resolved": "0.45 eV"}}}, "known_limit": "Where our DFT code holds a lanthanide's 4f shell in the core, it uses pslibrary's PAW files with an added f projector. That projector was set by agreement with VASP, so a repeat in VASP isn't wholly independent.", "warnings": ["The 4f electrons of Lu are held in the core, as for a trivalent atom, by pslibrary's PAW files with an added f projector that was set by agreement with VASP.", "Nothing tests how far the two crystals would react in time, or whether this interface could be grown. Other faces, endings or oxygen contents can give very different values."], "caution": "Some of these results are doubtful; see the notes after them.", "substrate": {"formula": "LuMg", "space_group": "Pm-3m", "lattice_lengths_A": [3.71, 3.71, 3.71], "face": "(100)", "cells_in_the_ending": 1, "outer_planes_before_relaxing": "Lu, Mg at 1.9 Å", "on_the_relaxed_bare_face": "each element's outermost atom lies at a depth of 0.0 Å for Lu and 1.8 Å for Mg", "bare_work_function_eV": 3.23}, "film": {"formula": "Sb", "space_group": "R-3m", "lattice_lengths_A": [4.33, 4.33, 11.337], "face": "(0001)", "cells_in_the_ending": 1, "outer_planes_before_relaxing": "Sb, Sb at 1.5 Å", "note": "The lattice lengths are the unstrained crystal's, and the bare levels the strained film's.", "bare_work_function_eV": 4.12}, "fit": "7 cells of Sb(0001) on 8 of LuMg(100), with [10-10] along [010], in 110.1 Å² and 120 atoms; the film is strained by −1.1% and −2.1% in the plane and +2.1% along its normal", "values": {"work_of_separation_J_per_m2": 2.37, "shortest_distance_across_A": 2.86, "contact_potential_eV": 0.89}, "standard_errors": {}, "definitions": {"work_of_separation_J_per_m2": "The energy to part the interface into two relaxed slabs, with the film still strained.", "shortest_distance_across_A": "The shortest distance between an atom of the substrate and one of the film.", "contact_potential_eV": "The film's work function less the substrate's, on the bare faces that join."}, "search": ["the learned potential PET-MAD, with D3's dispersion, relaxed 32 placings of 2 pairs of endings, and has a work of separation of 2.55 J/m² for this one", "LuMg ends, before relaxing and in one cell of its face, in Lu, Mg at 1.9 Å", "Sb ends, before relaxing and in one cell of its face, in Sb, Sb at 1.5 Å"], "other_endings": ["in the same DFT with LuMg ending in Mg, Lu at 1.9 Å, which ranks 1.29 J/m² behind: contact potential +0.57 eV and work of separation 1.07 J/m², with a bare work function of 3.55 eV for LuMg and Sb–Mg nearest across (its joined cell's furthest atom, of Sb, moved 1.61 Å; less sure, for a rearranged joined cell)"], "bonding": "shortest distance across 2.86 Å (Sb–Lu, the film's atom first); contacts within 1.17 times their covalent radii and 0.7 Å of both atoms' shortest: Sb–Lu 30.9 per nm² at 2.86–3.45 Å, Sb–Mg 3.6 per nm² at 2.91–3.01 Å", "structure": {"cell_A": [[-7.419, 0.0, 0.0], [-3.71, -14.839, 0.0], [0.0, 0.0, 43.2]], "symbols": "Mg Lu Mg Lu Mg Lu Mg Lu Mg Lu Mg Lu Mg Lu Mg Lu Mg Lu Mg Lu Mg Lu Mg Lu Mg Lu Mg Lu Mg Lu Mg Lu Mg Lu Mg Lu Mg Lu Mg Lu Mg Lu Mg Lu Mg Lu Mg Lu Mg Lu Mg Lu Mg Lu Mg Lu Mg Lu Mg Lu Mg Lu Mg Lu Sb Sb Sb Sb Sb Sb Sb Sb Sb Sb Sb Sb Sb Sb Sb Sb Sb Sb Sb Sb Sb Sb Sb Sb Sb Sb Sb Sb Sb Sb Sb Sb Sb Sb Sb Sb Sb Sb Sb Sb Sb Sb Sb Sb Sb Sb Sb Sb Sb Sb Sb Sb Sb Sb Sb Sb", "substrate_atoms": 64, "positions_from_the_learned_potential_A": [[-5.56, -9.28, 7.58], [-7.42, -11.13, 9.48], [-5.56, -9.28, 11.33], [-7.42, -11.13, 13.14], [-5.56, -9.27, 15.0], [-7.42, -11.13, 16.81], [-5.58, -9.19, 18.59], [-7.5, -11.14, 20.48], [-5.56, -5.57, 7.58], [-7.42, -7.42, 9.48], [-5.56, -5.57, 11.33], [-7.42, -7.42, 13.14], [-5.56, -5.56, 15.0], [-7.43, -7.39, 16.8], [-5.54, -5.55, 18.66], [-7.61, -7.29, 20.58], [-5.56, -1.86, 7.58], [-7.42, -3.71, 9.48], [-5.56, -1.86, 11.33], [-7.42, -3.71, 13.14], [-5.56, -1.85, 15.0], [-7.41, -3.72, 16.82], [-5.56, -1.92, 18.66], [-7.56, -3.75, 20.76], [-9.27, -9.28, 7.58], [-3.71, -11.13, 9.48], [-9.27, -9.28, 11.33], [-3.71, -11.13, 13.14], [-9.27, -9.27, 15.0], [-3.72, -11.12, 16.81], [-9.27, -9.26, 18.56], [-3.75, -11.06, 20.48], [-1.85, -5.57, 7.58], [-3.71, -7.42, 9.48], [-1.85, -5.57, 11.33], [-3.71, -7.42, 13.14], [-1.85, -5.56, 15.0], [-3.71, -7.41, 16.8], [-1.88, -5.52, 18.56], [-3.53, -7.41, 20.63], [-1.85, -1.86, 7.58], [-3.71, -3.71, 9.48], [-1.85, -1.86, 11.33], [-3.71, -3.71, 13.14], [-1.85, -1.85, 15.0], [-3.73, -3.71, 16.78], [-1.87, -1.92, 18.54], [-3.51, -3.7, 20.61], [-5.56, -12.99, 7.58], [-3.71, -0.0, 9.48], [-5.56, -12.99, 11.33], [-3.71, 0.0, 13.14], [-5.56, -12.98, 15.0], [-3.71, -0.01, 16.81], [-5.56, -12.97, 18.6], [-3.61, -0.02, 20.51], [-9.27, -12.99, 7.58], [-7.42, -0.0, 9.48], [-9.27, -12.99, 11.33], [0.0, 0.0, 13.14], [-9.27, -12.98, 15.0], [-0.01, -0.02, 16.8], [-9.3, -13.04, 18.57], [-0.18, -0.14, 20.51], [-7.62, -7.79, 35.62], [-8.86, -9.9, 34.09], [-2.68, -7.79, 31.73], [-3.93, -9.91, 30.21], [-8.88, -9.91, 27.9], [-2.59, -7.78, 26.34], [-7.62, -7.72, 24.16], [-9.2, -9.36, 22.29], [-3.91, -9.9, 35.62], [-5.15, -12.02, 34.09], [-6.39, -9.91, 31.73], [-7.64, -12.03, 30.21], [-5.17, -12.03, 27.9], [-6.43, -9.89, 26.34], [-4.17, -9.05, 23.9], [-5.68, -9.18, 21.49], [-3.91, -14.14, 35.62], [-1.44, -1.43, 34.09], [-6.39, -14.15, 31.73], [-3.93, -1.43, 30.21], [-1.46, -1.43, 27.9], [-6.39, -14.17, 26.42], [-5.52, -12.92, 21.96], [-1.81, -1.81, 22.41], [-7.62, -12.02, 35.62], [-8.86, -14.14, 34.09], [-10.1, -12.03, 31.73], [-3.93, -14.15, 30.21], [-8.88, -14.15, 27.9], [-10.12, -12.02, 26.34], [-7.73, -13.08, 23.74], [-9.41, -13.07, 21.46], [-7.62, -3.55, 35.62], [-1.44, -5.67, 34.09], [-2.68, -3.55, 31.73], [-3.93, -5.67, 30.21], [-1.46, -5.67, 27.9], [-2.64, -3.56, 26.27], [-7.67, -3.54, 24.17], [-1.69, -5.65, 22.72], [-3.91, -1.43, 35.62], [-5.15, -3.55, 34.09], [-6.39, -1.43, 31.73], [-7.64, -3.55, 30.21], [-5.17, -3.55, 27.9], [-6.42, -1.46, 26.33], [-4.08, -1.17, 24.05], [-5.55, -1.87, 21.66], [-3.91, -5.67, 35.62], [-5.15, -7.78, 34.09], [-6.39, -5.67, 31.73], [-7.64, -7.79, 30.21], [-5.17, -7.79, 27.9], [-6.46, -5.66, 26.35], [-4.19, -6.09, 24.1], [-5.52, -5.56, 21.62]], "relaxed_positions_A": [[-5.56, -9.28, 7.58], [-7.42, -11.13, 9.48], [-5.56, -9.28, 11.33], [-7.42, -11.13, 13.14], [-5.56, -9.27, 15.0], [-7.42, -11.12, 16.83], [-5.59, -9.16, 18.62], [-7.53, -11.16, 20.48], [-5.56, -5.57, 7.58], [-7.42, -7.42, 9.48], [-5.56, -5.57, 11.33], [-7.42, -7.42, 13.14], [-5.56, -5.56, 15.0], [-7.41, -7.39, 16.79], [-5.56, -5.55, 18.71], [-7.64, -7.26, 20.74], [-5.56, -1.86, 7.58], [-7.42, -3.71, 9.48], [-5.56, -1.86, 11.33], [-7.42, -3.71, 13.14], [-5.56, -1.85, 15.0], [-7.39, -3.72, 16.8], [-5.56, -1.93, 18.68], [-7.61, -3.75, 20.92], [-9.27, -9.28, 7.58], [-3.71, -11.13, 9.48], [-9.27, -9.28, 11.33], [-3.71, -11.13, 13.14], [-9.27, -9.27, 15.0], [-3.71, -11.11, 16.83], [-9.26, -9.21, 18.58], [-3.75, -11.05, 20.45], [-1.85, -5.57, 7.58], [-3.71, -7.42, 9.48], [-1.85, -5.57, 11.33], [-3.71, -7.42, 13.14], [-1.85, -5.56, 15.0], [-3.7, -7.39, 16.81], [-1.84, -5.52, 18.6], [-3.55, -7.41, 20.65], [-1.85, -1.86, 7.58], [-3.71, -3.71, 9.48], [-1.85, -1.86, 11.33], [-3.71, -3.71, 13.14], [-1.85, -1.85, 15.0], [-3.72, -3.73, 16.78], [-1.86, -1.94, 18.56], [-3.52, -3.7, 20.64], [-5.56, -12.99, 7.58], [-3.71, -0.0, 9.48], [-5.56, -12.99, 11.33], [-3.71, 0.0, 13.14], [-5.56, -12.98, 15.0], [-3.7, -0.03, 16.83], [-5.58, -12.97, 18.61], [-3.63, -0.01, 20.51], [-9.27, -12.99, 7.58], [-7.42, -0.0, 9.48], [-9.27, -12.99, 11.33], [0.0, 0.0, 13.14], [-9.27, -12.98, 15.0], [-0.01, -0.03, 16.82], [-9.29, -13.05, 18.61], [-0.21, -0.14, 20.55], [-7.72, -7.79, 35.77], [-8.96, -9.91, 34.24], [-2.79, -7.79, 31.88], [-4.03, -9.91, 30.36], [-8.98, -9.91, 28.05], [-2.72, -7.79, 26.5], [-7.6, -7.66, 24.17], [-9.17, -9.37, 22.32], [-4.01, -9.91, 35.77], [-5.25, -12.03, 34.24], [-6.5, -9.91, 31.88], [-7.74, -12.03, 30.36], [-5.27, -12.03, 28.05], [-6.51, -9.91, 26.49], [-4.17, -9.17, 23.89], [-5.69, -9.2, 21.53], [-4.01, -14.15, 35.77], [-1.54, -1.43, 34.24], [-6.5, -14.15, 31.88], [-4.03, -1.43, 30.36], [-1.56, -1.43, 28.05], [-6.47, -14.16, 26.56], [-5.51, -12.91, 21.98], [-1.83, -1.8, 22.48], [-7.72, -12.03, 35.77], [-8.96, -14.15, 34.24], [-10.21, -12.03, 31.88], [-4.03, -14.15, 30.36], [-8.98, -14.15, 28.05], [-10.21, -12.03, 26.49], [-7.73, -13.09, 23.76], [-9.45, -13.07, 21.55], [-7.72, -3.55, 35.77], [-1.54, -5.67, 34.24], [-2.79, -3.55, 31.88], [-4.03, -5.67, 30.36], [-1.56, -5.67, 28.05], [-2.76, -3.55, 26.43], [-7.63, -3.56, 24.22], [-1.77, -5.61, 22.92], [-4.01, -1.43, 35.77], [-5.25, -3.55, 34.24], [-6.5, -1.43, 31.88], [-7.74, -3.55, 30.36], [-5.27, -3.55, 28.05], [-6.52, -1.44, 26.48], [-4.15, -1.2, 24.06], [-5.56, -1.86, 21.69], [-4.01, -5.67, 35.77], [-5.25, -7.79, 34.24], [-6.5, -5.67, 31.88], [-7.74, -7.79, 30.36], [-5.27, -7.79, 28.05], [-6.56, -5.65, 26.48], [-4.38, -6.26, 24.17], [-5.49, -5.54, 21.7]], "largest_force_eV_per_A": 0.06}, "notes_on_the_results": {"warnings": ["Sb has few states at its Fermi level, which its faces, strain or doping can therefore move, and it's calculated without spin–orbit coupling.", "The joined cell has rearranged, moving an atom of Sb in Sb by 3.1 Å, and another search could end elsewhere."]}, "run_times": ["structure search with the learned potential PET-MAD and D3 (120 atoms): 178 s on 16 vCPUs (AMD EPYC).", "r²SCAN+rVV10 relaxation of a slab in our DFT code, 4 runs (64 to 120 atoms): 149 to 2,469 s each on 16 vCPUs (AMD EPYC).", "r²SCAN+rVV10 single point of a slab in our DFT code, 2 runs (120 atoms): 808 to 1,232 s each on 60 vCPUs (AMD EPYC, Intel Xeon).", "r²SCAN+rVV10 single point of a slab in our DFT code, 2 runs (64 atoms): 300 to 532 s each on 16 vCPUs (AMD EPYC).", "r²SCAN+rVV10 relaxation of a slab in our DFT code (56 atoms): 46 s on 16 vCPUs (AMD EPYC).", "r²SCAN+rVV10 single point of a slab in our DFT code (56 atoms): 78 s on 16 vCPUs (AMD EPYC)."]}